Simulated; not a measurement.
{"formula": "MgCo6P4", "space_group": "P-6m2", "property": "electric field gradients and quadrupole couplings", "method": {"name": "r²SCAN", "program": "dft", "known_error": "In our tests on 74 crystals, none a known magnet or with a U, 83 quadrupole couplings lay typically 10% from the measured ones, but small ones can be far off, and in four salts with nearly degenerate d orbitals Fe's Mössbauer splittings were mostly 1.6 to 3 times too large."}, "notes": ["The gradients are for atoms at rest. Vzz is the tensor's principal value of largest size. A coupling is the size of eQVzz/h, for the isotope's tabulated quadrupole moment Q (Stone, IAEA, INDC(NDS)-0833, 2021). A site's number counts its element's sites in the structure's order.", "The gradients are those of the magnetic state, whose order, uneven filling of the orbitals or slight distortion can give a site a gradient or an asymmetry that the structure's symmetry forbids. Where it makes a site's atoms differ, the largest is given. An NQR line leaves out the hyperfine field of that order, which would split it."], "caution": "Some of these results are doubtful; see the notes after them.", "structure": {"cell": {"a": 6.501, "c": 3.355}, "sites": [["Mg", "1a", 0, 0, 0], ["Co", "3j", 0.5353, 0.4647, 0], ["Co", "3k", 0.1995, 0.8005, 0.5], ["P", "1c", "1/3", "2/3", 0], ["P", "3k", 0.8148, 0.1852, 0.5]], "relaxed_in": "r²SCAN", "starting_structure": "a measured one from the Crystallography Open Database"}, "values": {"sites": {"Mg": {"Vzz_1e21_V_per_m2": -0.34, "asymmetry": 0.0, "isotope": "25Mg", "quadrupole_coupling_size_MHz": 1.62, "highest_NQR_line_MHz": 0.485}, "Co1": {"Vzz_1e21_V_per_m2": 1.99, "asymmetry": 0.75, "Vzz_axis": "at right angles to c", "isotope": "59Co", "quadrupole_coupling_size_MHz": 20.2, "highest_NQR_line_MHz": 4.07}, "Co2": {"Vzz_1e21_V_per_m2": -2.08, "asymmetry": 0.28, "Vzz_axis": "at right angles to c", "isotope": "59Co", "quadrupole_coupling_size_MHz": 21.1, "highest_NQR_line_MHz": 4.49}, "P1": {"Vzz_1e21_V_per_m2": -1.18, "asymmetry": 0.0}, "P2": {"Vzz_1e21_V_per_m2": -3.36, "asymmetry": 0.75}}}, "ground_state": {"method": "r²SCAN", "program": "dft", "energy_above_hull_meV_per_atom": 0, "magnetic_order": "ferromagnetic", "kind_of_order_is_decided_in_this_method": false}, "notes_on_the_results": {"notes": ["By Löwdin's projections, Co1's d orbitals hold 7.99 electrons, and dxy + dx²−y² − (dxz + dyz)/2 − dz² is +0.04, with z along the axis of Vzz; Co2's d orbitals hold 8.08 electrons, and dxy + dx²−y² − (dxz + dyz)/2 − dz² is 0.00, with z along the axis of Vzz. These counts move charge from anions to cations, so they compare only between sites with like neighbours, and to about 0.03 electron. A positive imbalance makes Vzz more positive, but uneven p orbitals, which aren't counted, often outweigh it.", "At Mg, P1 and P2, a coarser mesh of k-points may change the gradient by up to a quarter, or by 0.04 × 10²¹ V/m² where it is small.", "The remaining notes are on the crystal's structure and ground state.", "The magnetic order is undecided, since the lowest states are too close to rank with confidence. DFT often gives a metal weak moments that the real one lacks, so this one's may not be real."]}, "run_times": {"this_property": ["r²SCAN single point with electric field gradients, 2 runs (11 atoms, spin-polarised): 40 s (1,900 k-points) and 50 s (960 k-points) on 16 vCPUs.", "r²SCAN single point (11 atoms, 960 k-points, spin-polarised): 77 s on 16 vCPUs (AMD EPYC).", "Together these used 45 vCPU-minutes."]}}